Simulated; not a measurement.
{"formula": "PuPO4", "space_group": "P2_1/c", "property": "dielectric response", "method": {"name": "r²SCAN finite displacements for the vibrations and the Born charges, by forces and Berry phases, and HSE06 perturbation theory for the electronic permittivity, at 0 K, in its magnetic order", "program": "dft", "known_error": "In our tests of this method on magnetic insulators in which HSE06 gave a value, most of them with a U, the electronic permittivity was typically 5% from the measured one (12 crystals, whose mean errors reached 10%), and the static one typically 7% (15, many measured at room temperature, whose mean errors reached 21%)."}, "notes": ["Perturbation theory here doesn't take r²SCAN with spin, so the electronic permittivity is HSE06's, on the same structure.", "The indices and the reflectance, at normal incidence, hold well below the gap and above the vibrations, and the polarisability is by Clausius and Mossotti's relation. A single permittivity is a mean over directions, and the single index and the reflectance follow from the mean electronic permittivity. The principal indices are listed lowest first, and the birefringence is their spread.", "Tensors have x along a and y in the plane of a and b, and a Born tensor is that of the atom at its site's listed position, with a row for each direction of the field. An element's sites are numbered in the structure's order.", "The listed frequencies are harmonic, at Γ and transverse, with each degenerate set given once. Stability away from Γ wasn't calculated.", "The values leave out spin–orbit coupling.", "The remaining notes are on the crystal's structure and ground state.", "A partly filled 5f shell has several states in r²SCAN, and a calculation can end in one that is up to 0.1 eV per atom above the lowest, with another gap and another ranking of the magnetic orders.", "r²SCAN puts the filled 5f levels of plutonium too high and the empty ones too low, so the real gap may be much wider than r²SCAN's, as it was by 1.5 to 2 eV in our tests of three dioxides.", "With spin–orbit coupling a gap in r²SCAN is usually too narrow, so it needn't be nearer the real one than the gap without.", "r²SCAN can choose the wrong magnetic order, or give one to a crystal that really has none."], "caution": "Some of these results are doubtful; see the notes after them.", "structure": {"cell": {"a": 6.428, "b": 7.023, "c": 8.133, "beta": 126.36}, "sites": [["Pu", "4e", 0.1838, 0.1658, 0.2864], ["P", "4e", 0.3051, 0.6655, 0.1909], ["O", "4e", 0.1117, 0.6669, 0.6117], ["O", "4e", 0.1925, 0.509, 0.2495], ["O", "4e", 0.3306, 0.6062, 0.0212], ["O", "4e", 0.4174, 0.2189, 0.1315]], "relaxed_in": "r²SCAN", "starting_structure": "a calculated one from the Materials Project"}, "values": {"static_permittivity": 12.2, "electronic_permittivity": 3.48, "ionic_permittivity": 8.74, "refractive_index": 1.86, "principal_refractive_indices": [1.838, 1.864, 1.891], "birefringence": 0.053, "reflectance_below_the_gap": 0.091, "electronic_polarisability_Å3_per_formula_unit": 7.98, "static_permittivity_tensor": [[12.1, 0, 0.4], [0, 10.3, 0], [0.4, 0, 14.3]], "electronic_permittivity_tensor": [[3.56, 0, -0.03], [0, 3.38, 0], [-0.03, 0, 3.49]], "born_charges_e": [{"site": "Pu", "mean": 4.23, "tensor": [[4.07, 0.19, -0.13], [0.2, 4.13, -0.06], [-0.09, -0.19, 4.49]]}, {"site": "P", "mean": 3.75, "tensor": [[4.38, 0.08, 0.05], [0.06, 3.45, 0.05], [0.11, 0.06, 3.41]]}, {"site": "O1", "mean": -1.99, "tensor": [[-1.84, -0.4, -0.1], [-0.46, -2.21, -0.15], [-0.09, -0.09, -1.92]]}, {"site": "O2", "mean": -2.0, "tensor": [[-2.24, -0.45, 0.16], [-0.38, -2.61, 0.28], [0.08, 0.31, -1.14]]}, {"site": "O3", "mean": -2.0, "tensor": [[-2.2, 0.23, 0.28], [0.28, -1.56, -0.58], [0.27, -0.58, -2.25]]}, {"site": "O4", "mean": -1.98, "tensor": [[-2.16, 0.08, -0.25], [0.11, -1.2, 0.58], [-0.28, 0.52, -2.58]]}], "infrared_active_frequencies_cm-1": [73, 96, 98, 139, 152, 165, 182, 187, 196, 209, 224, 242, 247, 284, 287, 383, 397, 484, 489, 520, 546, 552, 560, 600, 617, 952, 954, 987, 992, 1014, 1024, 1065, 1083], "permittivity_that_each_adds": [0.04, 0.12, 0.22, 2.45, 0.66, 0.67, 1.78, 0.56, 0.46, 0.17, 0.02, 0.19, 0.05, 0.02, 0.11, 0.0, 0.0, 0.0, 0.0, 0.13, 0.16, 0.0, 0.0, 0.22, 0.0, 0.03, 0.01, 0.21, 0.03, 0.21, 0.0, 0.19, 0.01], "other_optical_frequencies_cm-1": [68, 72, 76, 87, 104, 109, 144, 145, 168, 176, 188, 217, 218, 229, 252, 253, 274, 281, 388, 405, 458, 506, 525, 549, 559, 573, 608, 611, 958, 967, 994, 1011, 1020, 1050, 1051, 1071], "highest_polar_longitudinal_frequency_cm-1": 1166}, "ground_state": {"method": "r²SCAN", "program": "dft", "energy_above_hull_meV_per_atom": 0, "magnetic_order": "ferromagnetic", "kind_of_order_is_decided_in_this_method": false}, "notes_on_the_results": {"notes": ["Of the 8.74 that the ions add to the mean permittivity, 2.45 comes from the vibration at 139 cm⁻¹ (kinetic energy 62% O, 22% Pu and 16% P) and 1.78 from that at 182 cm⁻¹ (62% O, 28% Pu and 11% P). The lowest vibration that adds 0.1 or more is at 96 cm⁻¹ (91% Pu), and adds 0.12. The polar vibrations' mean frequency, weighted by what each adds and taken over inverse squares, is 168 cm⁻¹.", "The lowest optical vibration's kinetic energy is 90% Pu, and the highest one's 59% O and 41% P.", "Where the gap without exact exchange is narrow or closed, as it is here, HSE06's electronic permittivity can be far off.", "The structure's symmetry forbids piezoelectricity.", "For comparison, the crystal was relaxed again and calculated wholly in PBEsol, with a U of 4 eV on Pu. Its volume there is 0.6% smaller. Its gap on the k-mesh is then 3.27 eV. That gives a mean electronic permittivity of 3.81 and a static one of 13.2, with the lowest vibration at 67 cm⁻¹. That relaxation, and any run in PBEsol with phonons or Berry phases, count in this record's times, but not in its values.", "The remaining notes are on the crystal's structure and ground state.", "The ground state's moments on plutonium are the spins alone, without the orbital moments that spin–orbit coupling brings. The real moments on plutonium, and their order, may be quite different, or they may vanish.", "The magnetic order is undecided, since the lowest states are too close to rank with confidence."]}, "run_times": {"this_property": ["r²SCAN finite-difference Γ-point phonons with their ground state (24 atoms, 90 k-points, spin-polarised): 24 min on 16 vCPUs (AMD EPYC).", "r²SCAN single point with Berry-phase polarisation, 37 runs (24 atoms, 6×6×6 k-mesh, spin-polarised): 3.7 to 12 min each on 16 vCPUs, summing to 4.7 h.", "HSE06 single point (24 atoms, 36 k-points, spin-polarised): 5.6 min on 16 vCPUs (AMD EPYC).", "HSE06 DFPT permittivity and Born charges with their ground state (24 atoms, 36 k-points, spin-polarised): 39 min on 32 vCPUs (AMD EPYC).", "PBEsol+U single point, 4 runs (24 atoms, spin-polarised): from 18 s (3×3×3 k-mesh, light settings) to 66 s (36 k-points) on 4 vCPUs (AMD EPYC), summing to 2.2 min.", "PBEsol+U single point (24 atoms, 144 k-points, spin-polarised): 54 s on 16 vCPUs (AMD EPYC).", "PBEsol+U search for the lowest filling of the orbitals, 2 runs (24 atoms, 8 k-points, spin-polarised, light settings): 25 s to 1.7 min each on 4 vCPUs (AMD EPYC).", "PBEsol+U relaxation (24 atoms, 36 k-points, spin-polarised, 7 steps): 68 s on 16 vCPUs (AMD EPYC).", "PBEsol+U single point with band energies, 2 runs (24 atoms, 144 k-points, spin-polarised): 45 s (bands at 24 k-points) and 75 s (bands at 99 k-points) on 16 vCPUs (AMD EPYC).", "PBEsol+U DFPT Γ-point phonons, permittivity and Born charges with their ground state (24 atoms, 36 k-points, 4×4×4 k-mesh for the field's response in a reduced basis, spin-polarised): 31 min on 16 vCPUs (AMD EPYC).", "Together these used 114 vCPU-hours."]}}